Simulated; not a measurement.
{"formula": "Ga2Al4O9", "space_group": "P-3c1", "property": "quasiparticle band gap", "method": {"name": "G₀W₀ from r²SCAN, without phonons or spin–orbit coupling, but for the values that name the coupling", "program": "dft", "known_error": "In our tests on 11 crystals to which it gave over 7 eV, G₀W₀ from r²SCAN missed the measured band gap by 0.45 eV on average and by up to 0.9, and was too wide in all five oxides and too narrow in three of four fluorides."}, "notes": ["For the gap with spin–orbit coupling, each band edge is moved as the coupling moves it in r²SCAN.", "Excitons absorb light below this gap: by some tens of meV in a covalent semiconductor, by up to several tenths of an eV in an oxide, and by 1 to 4 eV where molecular ions or separate groups, such as NO₂⁻ or VO₄³⁻, hold them.", "The DFT code gives the quasiparticle levels, and our own scripts extrapolate them in plane waves and k-points and interpolate them onto a denser mesh of k-points.", "Coordinates of k are in the reciprocal axes of the conventional cell."], "structure": {"cell": {"a": 4.835, "c": 13.152}, "sites": [["Ga", "4c", 0, 0, 0.1448], ["Al", "4d", "1/3", "2/3", 0.018], ["Al", "4d", "1/3", "2/3", 0.3142], ["O", "6f", 0.3159, 0, 0.25], ["O", "12g", 0.0275, 0.3713, 0.918]], "relaxed_in": "r²SCAN", "starting_structure": "a calculated one from the Alexandria database"}, "values": {"band_gap_eV": 7.83, "gap_type": "indirect, but nearly direct", "valence_top_at": "near k = (0.11, 0.11, 0)", "conduction_bottom_at": "Γ", "least_direct_gap_eV": 7.88, "least_direct_gap_at": "Γ", "numerical_error_eV": 0.07, "quasiparticle_weight_at_valence_top": 0.81, "quasiparticle_weight_at_conduction_bottom": 0.85, "gap_between_the_same_states_in_r²SCAN_eV": 5.56, "gap_between_the_same_states_with_bare_exchange_eV": 15.6, "band_gap_with_spin_orbit_eV": 7.83, "least_direct_gap_with_spin_orbit_eV": 7.88}, "ground_state": {"method": "r²SCAN", "program": "dft", "energy_above_hull_meV_per_atom": 14, "band_gap_eV": 5.56, "magnetic_order": "none"}, "notes_on_the_results": {"notes": ["At their nearest, the two edges' k-points lie 0.29 Å⁻¹ apart.", "Other k-points, in another valley or along a flat band, lie so near an edge in energy that whether the gap is direct is too close to tell. Taken at face value, the valence band is 0.05 eV lower at A than at a point near k = (0.11, 0.11, 0).", "On 36 k-points, with the screening and the empty bands cut off at 100 eV, G₀W₀'s gap is an unconverged 7.47 eV. Extrapolating the mesh, from 9 and 36 points, changes that by −0.01 eV. Extrapolating the basis, by runs with harder PAW files and cutoffs of up to 260 eV on a coarser mesh, and by a remainder that is fitted to higher cutoffs in small cells, changes it by +0.37 eV. An edge lies between the mesh's points, where the correction is interpolated. The numerical error is about ±0.07 eV, mostly from the basis.", "Leaving out phonons usually makes so wide a gap wider than the real one, but G₀W₀ itself can fall short here, and the two errors then partly cancel: against measured gaps with the phonons' narrowing removed, G₀W₀ from r²SCAN was 0.3 eV too narrow in MgO and 0.9 in LiF.", "Spin–orbit coupling changes r²SCAN's gap by under 0.02 eV."]}, "run_times": {"this_property": ["G₀W₀@r²SCAN quasiparticle energies with their ground state, 3 runs (30 atoms): from 16 s (4 k-points, 697 bands, 100 eV screening cutoff) to 39 s (4 k-points, 790 bands, 105 eV screening cutoff) on 4 vCPUs (AMD EPYC), summing to 80 s.", "G₀W₀@r²SCAN quasiparticle energies with their ground state, 3 runs (30 atoms): from 14 s (4 k-points, 1,421 bands, 165 eV screening cutoff) to 37 s (4 k-points, 2,674 bands, 260 eV screening cutoff) on 16 vCPUs (AMD EPYC), summing to 66 s.", "r²SCAN single point with band energies, 2 runs (30 atoms, 50 k-points): 9 s (bands at 6 k-points) and 16 s (bands at 2 k-points) on 4 vCPUs.", "r²SCAN+SOC single point with band energies (30 atoms, 50 k-points, with a search for the band edges over many further k-points): 11 s on 16 vCPUs (AMD EPYC).", "Together these used 28 vCPU-minutes."]}}